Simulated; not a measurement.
{"formula": "Ca3ZnSn2", "space_group": "Pnma", "property": "Bader charges", "method": {"name": "r²SCAN, with Bader's analysis of the density", "program": "our DFT code", "known_error": "In our tests on over 100 crystals, our DFT code's and VASP's mean charges of an element differed by 0.01 e in the median, and by about 0.3 e at most, in perchlorates, where our DFT code's match a calculation with all the electrons."}, "notes": ["Sites are numbered by element in the order of the structure's list, and are given only where an element's atoms differ by 0.05 e or more.", "A Bader charge is not an oxidation state: in a salt it's usually smaller, and in an alloy it also counts how the atoms share the space.", "Our own script averages the atoms' charges, and gives any maximum of the density on a bond between two like atoms of a non-metal or metalloid to those atoms.", "Electrons between the atoms, as in an electride, count as an atom's unless the density has a maximum there.", "The values leave out spin–orbit coupling."], "caution": "The crystal's structure or ground state is in some doubt; see the notes after the results.", "values": {"mean_charges_e": {"Ca": 1.36, "Zn": -0.55, "Sn": -1.77}, "charges_of_unlike_sites_e": {"Sn1": -1.92, "Sn2": -1.62}, "mean_basin_volumes_Å3": {"Ca": 16.6, "Zn": 25.3, "Sn": 49.7}}, "structure": {"cell": {"a": 12.458, "b": 4.508, "c": 12.421}, "sites": [["Ca", "4c", 0.0549, 0.25, 0.1205], ["Ca", "4c", 0.2115, 0.25, 0.8016], ["Ca", "4c", 0.3758, 0.25, 0.0581], ["Zn", "4c", 0.129, 0.25, 0.3693], ["Sn", "4c", 0.3071, 0.25, 0.4931], ["Sn", "4c", 0.4774, 0.25, 0.8138]], "relaxed_in": "r²SCAN", "starting_structure": "a calculated one from the Alexandria database"}, "ground_state": {"method": "r²SCAN", "program": "our DFT code", "energy_above_hull_meV_per_atom": 33, "magnetic_order": "ferromagnetic", "kind_of_order_is_decided_in_this_method": false}, "notes_on_the_results": {"notes": ["The remaining notes are on the crystal's structure and ground state.", "The magnetic order is undecided, since a rougher run with opposed spins, which are slight within the atomic spheres, ended near or below parallel spins and wasn't followed up. DFT often gives a metal weak moments that the real one lacks, so this one's may not be real."]}, "run_times": {"this_property": ["Our DFT code, r²SCAN single point with Bader charges (24 atoms, 126 k-points, spin-polarised): 2.9 min on 16 vCPUs (Intel Xeon)."]}}